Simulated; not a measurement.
{"formula": "KRaYB6O12", "space_group": "R3", "property": "spin–orbit splittings at the band edges", "method": {"name": "r²SCAN with spin–orbit coupling", "program": "dft", "known_error": "In our tests on 11 semiconductors with no atom heavier than tellurium, r²SCAN's split-off energies were typically 5% under the measured ones (in Carrier and Wei, arXiv:cond-mat/0403409), while its gaps are usually too narrow, and its spin splittings have had only one test against measurement (Sakano et al., arXiv:1205.3005)."}, "notes": ["The bands, and so the gap, were made self-consistent with spin–orbit coupling, with no atom moved.", "Coordinates of k are in the reciprocal axes of the conventional cell.", "The remaining notes are on the crystal's structure and ground state.", "Nearly all the compounds of Ra from which the hull is built are copies of like elements' compounds, so a missing competing phase is likelier than usual.", "The gap in r²SCAN is typically 20 to 30% too narrow, by our tests."], "structure": {"cell": {"a": 7.263, "c": 17.631}, "sites": [["K", "3a", 0, 0, 0.0004], ["Ra", "3a", 0, 0, 0.4252], ["Y", "3a", 0, 0, 0.212], ["B", "9b", 0.049, 0.2156, 0.7993], ["B", "9b", 0.1708, 0.7211, 0.2959], ["O", "9b", 0.0179, 0.7705, 0.2949], ["O", "9b", 0.053, 0.2106, 0.6293], ["O", "9b", 0.0889, 0.4144, 0.8015], ["O", "9b", 0.1715, 0.7137, 0.4648]], "relaxed_in": "r²SCAN", "starting_structure": "a guess, made by putting other elements into another crystal's structure, with its cell estimated from like compounds, by learned potentials and a fit to DFT's volumes"}, "values": {"r²SCAN_gap_without_the_coupling_eV": 5.76, "r²SCAN_gap_with_the_coupling_eV": 5.75, "valence_top_at": "near k = (0.53, −0.43, 0.4)", "conduction_bottom_at": "near k = (0.01, 0, 0.01)", "valence_spin_splitting_meV": 28, "conduction_spin_splitting_meV": 1, "conduction_spin_splitting_coefficient_α_eV_Å": 0.06}, "ground_state": {"method": "r²SCAN", "program": "dft", "energy_above_hull_meV_per_atom": 9, "magnetic_order": "none"}, "notes_on_the_results": {"notes": ["Without the coupling, neither edge is a threefold level that lies clear of the other bands, so no split-off energy is given.", "Spins at the valence edge: the band's two branches lie 28 meV apart. The edge is a valley away from the k-points at which time reversal makes them meet, so it has no linear coefficient. Of such points the band comes nearest to the edge at the zone-boundary point k = (0, 0.5, 1), 17 meV lower, near which its branches part by 2αk, with α of 0.12 eV Å roughly along [2 1 0] and next to nothing across it.", "Spins at the conduction edge: the band's two branches lie within 1 meV of each other. Near Γ they part by 2αk, with a linear coefficient α of 0.06 eV Å across [0 0 1] and next to nothing along it. The spins circle round the point at right angles to k, in Rashba's pattern. Their component along any one axis makes up at most 50% of their squared length, with each direction of k weighted by its splitting squared. Rashba's pattern makes up 100% of the spins' squared length, with the same weights."]}, "run_times": {"this_property": ["r²SCAN+SOC single point with band energies (21 atoms, 50 k-points, with a search for the band edges over many further k-points): 6.1 min on 16 vCPUs (Intel Xeon)."]}}